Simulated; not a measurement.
{"formula": "V3MoCr2", "space_group": "P4/mmm", "property": "electric field gradients and quadrupole couplings", "method": {"name": "r²SCAN", "program": "dft", "known_error": "In our tests on 74 crystals, none a known magnet or with a U, 83 quadrupole couplings lay typically 10% from the measured ones, but small ones can be far off, and in four salts with nearly degenerate d orbitals Fe's Mössbauer splittings were mostly 1.6 to 3 times too large."}, "notes": ["The gradients are those of the magnetic state, whose order, uneven filling of the orbitals or slight distortion can give a site a gradient or an asymmetry that the structure's symmetry forbids.", "The remaining notes are on the crystal's structure and ground state.", "r²SCAN puts the magnetic metals Cr, Fe and Co too low in energy beside many of their compounds, so one that has been made can seem unstable, most of all where that element is among its competing phases.", "r²SCAN can give a metal moments that are too large, or that the real one lacks, and can choose the wrong order."], "caution": "Some of these results are doubtful; see the notes after them.", "values": {"sites": null}, "structure": {"cell": {"a": 2.984, "c": 8.957}, "sites": [["V", "1a", 0, 0, 0], ["V", "2g", 0, 0, 0.3261], ["Mo", "1d", 0.5, 0.5, 0.5], ["Cr", "2h", 0.5, 0.5, 0.1633]], "relaxed_in": "r²SCAN", "starting_structure": "a calculated one from the Alexandria database"}, "ground_state": {"method": "r²SCAN", "program": "dft", "energy_above_hull_meV_per_atom": 44, "magnetic_order": "antiferromagnetic"}, "notes_on_the_results": {"notes": ["The gradients are for atoms at rest. Vzz is the tensor's principal value of largest size, in 10²¹ V/m², and η its asymmetry. C_Q is the size of eQVzz/h, for ⁵¹V, which has spin 7/2 and Q = −52 mb (Stone, IAEA, INDC(NDS)-0833, 2021). A site's number counts its element's sites in the structure's order. None is given as a value, since a gradient at V didn't settle.", "The gradient at V1 didn't settle, since its Vzz of about +0.22 changes by 0.16 on a coarser mesh of k-points.", "The gradient at V2 didn't settle, since its Vzz of about +0.16 changes by 0.05 on a coarser mesh of k-points.", "Vzz at other sites: Mo −1.46, Cr −0.22.", "At another element's site that isn't called unsure, a coarser mesh of k-points may change the gradient by up to a quarter, or by 0.04 × 10²¹ V/m² where it is small."]}, "run_times": {"this_property": ["r²SCAN single point with electric field gradients, 2 runs (12 atoms, spin-polarised): 37 s (576 k-points) and 62 s (1,156 k-points) on 16 vCPUs (AMD EPYC)."]}}